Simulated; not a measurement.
{"formula": "IrSeI", "space_group": "C2/m", "property": "band gap", "method": {"name": "HSE06, without phonons or spin–orbit coupling, but for the values that name the coupling", "program": "dft", "known_error": "In our tests on nine compounds of Pd, Pt or Ir without moments, none an oxide, fluoride or chloride, HSE06 missed the measured gap by 0.3 eV on average, either way."}, "notes": ["In our tests on eight semiconductors of Ru or Ir, HSE06's gaps were 0.3 eV wider than measured on average, and r²SCAN's were the nearer in six.", "HSE06's band edges were sought on its k-mesh, at points where the ground state's bands lie at or near their edges, and where its own levels pointed to a narrower gap. So a place that symmetry doesn't fix is usually taken from those bands, and is only rough.", "The change that spin–orbit coupling makes to the gap is from HSE06 made self-consistent with it.", "Coordinates of k are in the reciprocal axes of the conventional cell."], "values": {"band_gap_eV": 1.62, "gap_type": "indirect", "valence_top_at": "near k = (1, 0, −0.4)", "conduction_bottom_at": "zone-boundary point k = (1, 0, −0.5)", "least_direct_gap_eV": 1.68, "least_direct_gap_at": "near k = (0.94, 0, −0.53)", "band_gap_with_spin_orbit_eV": 1.54, "least_direct_gap_with_spin_orbit_eV": 1.6}, "structure": {"cell": {"a": 13.936, "b": 3.766, "c": 6.703, "beta": 120.42}, "sites": [["Ir", "4i", 0.2486, 0, 0.2324], ["Se", "4i", 0.3533, 0, 0.029], ["I", "4i", 0.1246, 0, 0.4454]], "relaxed_in": "r²SCAN+rVV10", "starting_structure": "a guess, made by putting other elements into a structure that a learned potential had relaxed, and scaling its cell"}, "ground_state": {"method": "r²SCAN+rVV10", "program": "dft", "energy_above_hull_meV_per_atom": 65, "band_gap_eV": 0.95, "band_gap_with_spin_orbit_eV": 0.88, "magnetic_order": "none"}, "notes_on_the_results": {"notes": ["At their nearest, the two edges' k-points lie 0.11 Å⁻¹ apart."]}, "run_times": {"this_property": ["HSE06 single point with band energies, 2 runs (6 atoms): 17 s (36 k-points, bands at 3 k-points) and 35 s (108 k-points, bands at 7 k-points) on 16 vCPUs (Intel Xeon).", "HSE06+SOC single point with band energies (6 atoms, 36 k-points, bands at 3 k-points): 76 s on 16 vCPUs (Intel Xeon).", "Together these used 34 vCPU-minutes."]}}